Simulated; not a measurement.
{"formula": "C8H14MgN4O8", "space_group": "P2_1/c", "property": "band gap", "method": {"name": "HSE06, without phonons or spin–orbit coupling, but for the values that name the coupling", "program": "dft", "known_error": "In our tests on crystals of molecules or rare-gas atoms, HSE06's gap was 2 to 4.6 eV narrower than our G₀W₀'s and 3.8 narrower than one measured band gap, though 0.3 above one edge of absorption."}, "notes": ["HSE06's band edges were sought on its k-mesh, at points where the ground state's bands lie at or near their edges, and where its own levels pointed to a narrower gap. So a place that symmetry doesn't fix is usually taken from those bands, and is only rough.", "Coordinates of k are in the reciprocal axes of the conventional cell."], "structure": {"cell": {"a": 5.098, "b": 13.937, "c": 8.78, "beta": 100.55}, "sites": [["Mg", "2a", 0, 0, 0], ["C", "4e", 0.0965, 0.1641, 0.5753], ["C", "4e", 0.2532, 0.203, 0.9624], ["C", "4e", 0.4332, 0.2385, 0.4015], ["C", "4e", 0.4383, 0.1402, 0.4276], ["O", "4e", 0.0962, 0.5875, 0.3322], ["O", "4e", 0.2394, 0.1124, 0.9413], ["O", "4e", 0.3232, 0.5495, 0.6602], ["O", "4e", 0.4144, 0.5789, 0.1238], ["N", "4e", 0.0816, 0.244, 0.0493], ["N", "4e", 0.2649, 0.1059, 0.5193], ["H", "4e", -0.0299, 0.1311, 0.6478], ["H", "4e", 0.0568, 0.6541, 0.3631], ["H", "4e", 0.2213, 0.5909, 0.2599], ["H", "4e", 0.2838, 0.0344, 0.5487], ["H", "4e", 0.3927, 0.5005, 0.7365], ["H", "4e", 0.4813, 0.5719, 0.6195], ["H", "4e", 0.4324, 0.7307, 0.6673]], "relaxed_in": "r²SCAN+rVV10", "starting_structure": "a measured one from the Crystallography Open Database"}, "values": {"band_gap_eV": 5.0, "gap_type": "indirect", "valence_top_at": "Γ", "conduction_bottom_at": "zone-boundary point k = (0.5, 0, −0.5)", "least_direct_gap_eV": 5.06, "least_direct_gap_at": "near k = (0.12, 0, −0.07)", "band_gap_with_spin_orbit_eV": 5.0}, "ground_state": {"method": "r²SCAN+rVV10", "program": "dft", "energy_above_hull_meV_per_atom": 115, "band_gap_eV": 4.09, "magnetic_order": "none"}, "notes_on_the_results": {"notes": ["Spin–orbit coupling doesn't change the gap in r²SCAN on this structure, and so is taken not to change HSE06's.", "The remaining notes are on the crystal's structure and ground state.", "Its volume ends 6% smaller than in the measured structure from which it began. The calculation leaves out thermal and zero-point expansion."]}, "run_times": {"this_property": ["HSE06 single point with band energies (70 atoms, 12 k-points, bands at 8 k-points): 26 s on 32 vCPUs (AMD EPYC).", "r²SCAN single point, 2 runs (70 atoms): 5 s (16 k-points) and 14 s (72 k-points) on 16 vCPUs (AMD EPYC).", "r²SCAN single point with band energies, 2 runs (70 atoms, 16 k-points): 11 s (bands at 35 k-points) and 21 s (bands at 93 k-points) on 16 vCPUs (AMD EPYC).", "r²SCAN+SOC single point with band energies (70 atoms, 16 k-points, with a search for the band edges over many further k-points): 40 s on 16 vCPUs (Intel Xeon).", "Together these used 38 vCPU-minutes.", "Of these, the runs added for a study of the band edges with spin–orbit coupling (methods run: r²SCAN, r²SCAN+SOC) used 24 vCPU-minutes.", "A calculation may also rest on runs that weren't added for it."]}}